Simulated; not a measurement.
{"formula": "FeV2O6", "space_group": "C2/c", "property": "lattice thermal conductivity", "of": {"temperature_K": 300}, "method": {"name": "harmonic phonons by finite displacements in r²SCAN+U", "program": "Our DFT code for the forces and phonopy 4.13 for the interpolation, with our own scripts for the force constants and sums", "known_error": "In our tests of r²SCAN, 11 of 136 crystals with a measured structure had an imaginary mode, and in 7 crystals whose lowest mode was at 20i to 73i cm⁻¹, VASP's lay within 9 cm⁻¹ of it."}, "notes": ["Wavevectors q are in the reciprocal axes of the conventional cell.", "The remaining notes are on the crystal's structure and ground state.", "In our tests on oxides, the gap in r²SCAN with a U missed measured ones by 0.5 eV on average, and was about as often too wide as too narrow.", "r²SCAN+U can choose the wrong magnetic order, or give one to a crystal that really has none."], "caution": "Some of these results are doubtful; see the notes after them.", "values": {"conductivity_W_per_m_K": null}, "structure": {"cell": {"a": 9.964, "b": 9.056, "c": 5.803, "beta": 110.42}, "sites": [["Fe", "4e", 0, 0.086, 0.25], ["V", "8f", 0.2021, 0.4101, 0.2413], ["O", "8f", 0.1177, 0.0797, 0.647], ["O", "8f", 0.1388, 0.4917, 0.946], ["O", "8f", 0.1458, 0.238, 0.2225]], "relaxed_in": "r²SCAN+U (U = 2.5 eV on Fe and 1 eV on V)", "starting_structure": "a calculated one from the Materials Project"}, "ground_state": {"method": "r²SCAN+U", "program": "our DFT code", "energy_above_hull_meV_per_atom": 15, "magnetic_order": "antiferromagnetic"}, "notes_on_the_results": {"notes": ["No conductivity was calculated, since the Boltzmann equation needs every phonon to be real.", "There are imaginary modes at 3 of the 6 wavevectors that were calculated. The lowest calculated mode is 369i cm⁻¹ at the zone-boundary point q = (1, 0, 0). It has 89% of its kinetic energy on O. O moves furthest. So the crystal, as calculated, would distort at 0 K. But the noise in the force constants is put at 0.11 eV/Å², far above the usual. With a Hubbard U that can mean that the slightest shifts rearrange the electrons, so that the forces aren't proportional to them. The size of that frequency then means little.", "With a Hubbard U, so large an imaginary mode, beside unusually noisy force constants, may mean that the electrons' calculated state is itself unstable, or nearly so, to an order of charges or orbitals that its cell or symmetry leaves out. It then doesn't show that the real crystal distorts. So none of its frequencies counts as a value."]}, "run_times": {"this_property": ["Our DFT code, r²SCAN+U single point, 125 runs (spin-polarised): from 25 s (36 atoms, 48 k-points) to 3.6 min (72 atoms, 24 k-points) on 16 vCPUs (AMD EPYC), summing to 4.7 h.", "Our DFT code, PBEsol+U single point, 3 runs (36 atoms, spin-polarised): from 16 s (24 k-points) to 2.1 min (84 k-points) on 4 vCPUs, summing to 2.7 min.", "Our DFT code, PBEsol+U search for the lowest filling of the orbitals (36 atoms, 6 k-points, spin-polarised, light settings): 2.3 min on 4 vCPUs (Intel Xeon 6975P-C).", "Our DFT code, PBEsol+U relaxation (36 atoms, 24 k-points, spin-polarised, 5 steps): 4 s on one H100 GPU.", "Our DFT code, PBEsol+U single point with band energies (36 atoms, 84 k-points, bands at 82 k-points, spin-polarised): 31 s on 16 vCPUs (AMD EPYC).", "Our DFT code, PBEsol+U single point with band energies (36 atoms, 84 k-points, bands at 55 k-points, spin-polarised): 2.5 min on 4 vCPUs (Intel Xeon).", "Our DFT code, PBEsol+U DFPT permittivity and Born charges with their ground state (36 atoms, 36 k-points, 4×4×4 k-mesh for the field's response in a reduced basis, spin-polarised): 8.1 min on 16 vCPUs (AMD EPYC).", "phonopy, phonon spectrum and thermal properties from given force constants (18 atoms): 6 s on 4 vCPUs (AMD EPYC).", "phonopy, phonon density of states from given force constants (18 atoms): 3 s on 4 vCPUs (AMD EPYC).", "Together these used 78 vCPU-hours and 4 s of an H100."]}}